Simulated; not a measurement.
{"formula": "FePtP", "space_group": "P4/nmm", "property": "magnetocrystalline anisotropy and orbital moments", "method": {"name": "r²SCAN with spin–orbit coupling, in the projected form, by second variation, summed by tetrahedra", "program": "dft", "known_error": "On 20 ferromagnetic metals in our tests, given their measured structures and orders, it had the measured easy direction for 16 and the anisotropy constant within a factor of two for 10, but another order can reverse its sign. r²SCAN has no unique form for spins that can tilt. On 60 random magnets with small cells, in the DFT code but with smearing, older PAW data and coarser k-meshes, the spin–orbit part in its multicollinear form, which we trust less, differed from the projected form's by a median of 21%, and had the other sign for 6. In the projected form, second variation came within 10% of self-consistent runs for 56 of the 58 of those that had both."}, "notes": ["In the calculated order, spins are opposed in all of the Fe–Fe pairs at 2.63 Å and in none at 3.72 Å. The real crystal's pattern can be another.", "With so heavy an element, second variation can be a third off a self-consistent result.", "The anisotropy is for 0 K, and includes the dipolar energy. We haven't tested the orbital moments against measurements.", "The remaining notes are on the crystal's structure and ground state.", "r²SCAN puts the magnetic metals Cr, Fe and Co too low in energy beside many of their compounds, so one that has been made can seem unstable, most of all where that element is among its competing phases.", "In square sheets of Fe in tetrahedra, r²SCAN gives moments that are too large, and often a gap. Real crystals with such sheets are mostly metals, with smaller moments or, as in FeSe and LiFeAs, no magnetic order.", "r²SCAN can give a metal moments that are too large, or that the real one lacks, and can choose the wrong order."], "structure": {"origin_choice": 2, "cell": {"a": 3.718, "c": 5.683}, "sites": [["Fe", "2a", 0.75, 0.25, 0], ["Pt", "2c", 0.25, 0.25, 0.3899], ["P", "2c", 0.25, 0.25, 0.7868]], "relaxed_in": "r²SCAN", "starting_structure": "a calculated one from the Alexandria database"}, "values": {"anisotropy_constant_MJ_per_m3": 3.31, "anisotropy_energy_meV_per_magnetic_atom": 0.81, "easy_axis": "c", "direction_is_clear_of_the_k_point_error": true, "orbital_moments_μB": {"spins along c": {"Fe": -0.011}, "spins along a": {"Fe": 0.041}}}, "ground_state": {"method": "r²SCAN", "program": "dft", "energy_above_hull_meV_per_atom": 237, "magnetic_order": "antiferromagnetic"}, "notes_on_the_results": {"notes": ["Spin–orbit coupling is added to the collinear state by second variation. In r²SCAN the spin moments within atomic spheres are Fe ±1.69 μB.", "The easy axis is c. Spins at right angles to it, along a, cost 0.81 meV per magnetic atom more, so K = 3.31 MJ/m³, to within about 0.40 from the k-points and how they are summed.", "In meV per magnetic atom, the energy along a less that along c is made of +0.60 from spin–orbit coupling in second variation with smearing, +0.19 from removing the smearing and +0.02 from the dipolar fields between the atoms (without a sample's shape). Half the change in each element's spin–orbit energy is Fe −0.23, Pt +0.78, P +0.02. That splits what two elements cause together equally between them, and would add up to the first part if second order were exact.", "Orbital moments are means over a site's atoms, projected on orthogonalised (Löwdin) atomic orbitals, in second variation, and positive where parallel to the atom's spin.", "The dipolar part is summed over the spin density of the run without spin–orbit coupling. It leaves out each atom's field on itself, taking an atom to be all the points that lie nearest to it.", "In its projected form, r²SCAN sees the spin density only along the direction that is being tested, so a tilt of the spins away from that direction has no exchange field.", "The finest k-mesh has 7,776 points. The directions' energies are summed on it by tetrahedra, which have no smearing but converge more slowly with the k-mesh. The density, the spin and orbital moments and the elements' shares have a Gaussian smearing of 0.1 eV. The PAW data and the cutoff, of 627 eV, are the defaults of the DFT code."]}, "run_times": {"this_property": ["r²SCAN single point (12 atoms, 288 k-points, spin-polarised): 52 s on 4 vCPUs (Intel Xeon).", "NumPy and SciPy, dipolar sum over the spin density: 10 s on 4 vCPUs (Intel Xeon).", "r²SCAN single point with force-theorem magnetic anisotropy, continued from the converged state, 2 runs (12 atoms, 288 k-points, spin-polarised): 5.5 min (2,304-point k-mesh for the non-self-consistent bands) and 12 min (7,776-point k-mesh for the non-self-consistent bands) on 4 vCPUs (Intel Xeon).", "Together these used 75 vCPU-minutes."]}}